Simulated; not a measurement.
{"series": "A molecule breaks one of a surface atom's bonds (the proton's relay: none; the surface: Si(100)-(2×1), with one F on each dimer atom; the site: 1; the bond: to *Si (a back bond); the atom's end groups: F; the atom's bonds to the solid: 3)", "what_changes": "the etchant", "about": "These values are gathered from the members' own records, and the series may have further members that aren't given here. A pair of members is compared in the methods that have both. The methods disagree on it if two put it in opposite orders, each by more than any stated margin, and it's otherwise too close to tell if one is within that margin. Signs are counted likewise. A percentage is null where the mean size is within the margin. Agreement between methods doesn't show that they're right.", "quantities": [{"quantity": "the reaction energy, in eV", "methods_and_checks": [{"for": ["F₂"], "about": "Plane-wave PAW DFT on slabs in the DFT code, with no zero-point terms. A learned potential proposed the structures, r²SCAN+rVV10 converged them, and any other method is a single point on those. Where 17 saddles from the same search were set against experiments, mostly for small molecules on silicon and metals, r²SCAN+rVV10's energy from the gas was off by 0.38 eV on average (70% of their mean size), and too low in 16. Against seven measured activation energies of eliminations from silanes, halodisilanes and germanes in the gas, r²SCAN+rVV10 with zero-point terms was off by 0.18 eV on average (8%), and missed our mark on the changes between like reactions (0.28 eV off, or about 100% of their mean size). On those molecules ωB97M-V (7%) and CCSD(T) (5%) met our marks. The highest step of one atom's removal didn't predict the measured activation energies of eight whole etches of Si and SiO₂, and missed our mark. Three of those, all by halogens or their atoms, had a stage for which no path to a stable product was found, and the other five were off by 0.8 eV on average (about 80%). RPBE has no dispersion term, so can put a state that dispersion binds, as it does a large adsorbed molecule, far too high. The methods' agreement is therefore also counted without it."}, {"for": ["HF"], "about": "Plane-wave PAW DFT on slabs in the DFT code, with no zero-point terms. A learned potential proposed the structures, r²SCAN+rVV10 converged them, and any other method is a single point on those. Where 17 saddles from the same search were set against experiments, mostly for small molecules on silicon and metals, r²SCAN+rVV10's energy from the gas was off by 0.38 eV on average (70% of their mean size), and too low in 16. Against seven measured activation energies of eliminations from silanes, halodisilanes and germanes in the gas, r²SCAN+rVV10 with zero-point terms was off by 0.18 eV on average (8%), and missed our mark on the changes between like reactions (0.28 eV off, or about 100% of their mean size). On those molecules ωB97M-V (7%) and CCSD(T) (5%) met our marks. The highest step of one atom's removal didn't predict the measured activation energies of eight whole etches of Si and SiO₂, and missed our mark. Three of those, all by halogens or their atoms, had a stage for which no path to a stable product was found, and the other five were off by 0.8 eV on average (about 80%). RPBE has no dispersion term, so can put a state that dispersion binds, as it does a large adsorbed molecule, far too high. The methods' agreement is therefore also counted without it. A value “on a cluster” is a hybrid's on the slab, corrected to the named method on a cluster that is cut from it, and so isn't independent of that hybrid's."}], "members": [{"member": "F₂", "note": "Its own record lists a doubt. A search for the etchant's first reaction there has a record of its own.", "r²SCAN+rVV10": -7.22, "HSE06-D3(BJ)": -6.89, "rev-vdW-DF2": -6.79, "RPBE": -6.09, "ωB97M-V": -7.31}, {"member": "HF", "r²SCAN+rVV10": -0.83, "CCSD(T) on a cluster": -0.73, "HSE06-D3(BJ)": -0.56, "rev-vdW-DF2": -0.67, "RPBE": -0.23, "ωB97M-V": -0.83}], "agreement": {"margin": 0.03, "all methods but RPBE and CCSD(T) on a cluster": {"on_each_member's_sign": {"agree": 2, "disagree": 0}, "on_each_pair's_order": {"agree": 1, "disagree": 0}}, "all methods": {"on_each_member's_sign": {"agree": 2, "disagree": 0}, "on_each_pair's_order": {"agree": 1, "disagree": 0}}, "HSE06-D3(BJ) against r²SCAN+rVV10": {"on_each_member's_sign": {"agree": 2, "disagree": 0}, "on_each_pair's_order": {"agree": 1, "disagree": 0}, "mean_difference": 0.3, "mean_absolute_difference_as_percent_of_the_mean_size": 7.5, "mean_absolute_difference_in_changes_between_members_as_percent_of_their_mean_size": 0.9}, "rev-vdW-DF2 against r²SCAN+rVV10": {"on_each_member's_sign": {"agree": 2, "disagree": 0}, "on_each_pair's_order": {"agree": 1, "disagree": 0}, "mean_difference": 0.295, "mean_absolute_difference_as_percent_of_the_mean_size": 7.3, "mean_absolute_difference_in_changes_between_members_as_percent_of_their_mean_size": 4.2}, "ωB97M-V against r²SCAN+rVV10": {"on_each_member's_sign": {"agree": 2, "disagree": 0}, "on_each_pair's_order": {"agree": 1, "disagree": 0}, "mean_difference": -0.045, "mean_absolute_difference_as_percent_of_the_mean_size": 1.1, "mean_absolute_difference_in_changes_between_members_as_percent_of_their_mean_size": 1.4}, "RPBE against r²SCAN+rVV10": {"on_each_member's_sign": {"agree": 2, "disagree": 0}, "on_each_pair's_order": {"agree": 1, "disagree": 0}, "mean_difference": 0.865, "mean_absolute_difference_as_percent_of_the_mean_size": 21.5, "mean_absolute_difference_in_changes_between_members_as_percent_of_their_mean_size": 8.3}}}]}